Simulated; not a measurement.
{"formula": "BiSb3O9", "space_group": "P2_1/m", "property": "point defect", "of": {"defect": "Cl on O's site", "site": ["O", "2e", 0.1052, 0.25, 0.9909]}, "method": {"name": "HSE06 supercell at one k-point, with the atoms held where r²SCAN left them after a search in PBEsol, and corrected for its size", "program": "VASP 6.6.1, with our DFT code for the band gap and the permittivities, and pydefect 0.10.1 for the correction"}, "notes": ["Only the nearest neighbours are listed, so longer bonds may be left out.", "In such a compound of Bi, HSE06's gap may be too wide as well as too narrow, and the levels' depths err with it."], "caution": "Some of these results are doubtful; see the notes after them.", "structure": {"cell": {"a": 5.456, "b": 7.516, "c": 8.077, "beta": 93.85}, "sites": [["Bi", "2e", 0.0461, 0.25, 0.4316], ["Sb", "2a", 0, 0, 0], ["Sb", "4f", 0.4704, 0.0052, 0.6993], ["O", "2e", 0.1052, 0.25, 0.9909], ["O", "2e", 0.3519, 0.25, 0.6628], ["O", "2e", 0.4204, 0.25, 0.3072], ["O", "4f", 0.1514, 0.5555, 0.7826], ["O", "4f", 0.272, 0.5352, 0.4717], ["O", "4f", 0.3161, 0.5615, 0.1155]], "relaxed_in": "r²SCAN", "starting_structure": "a calculated one from the Alexandria database"}, "values": {"host_band_gap_eV": 3.68, "stable_charges": [1, 0], "transition_levels": [{"charges": "+1/0", "above_valence_band_eV": null, "below_conduction_band_eV": null}]}, "ground_state": {"method": "r²SCAN", "program": "our DFT code", "energy_above_hull_meV_per_atom": 2, "magnetic_order": "none"}, "notes_on_the_results": {"notes": ["Charges from +1 to −1 were calculated, in a supercell of 104 atoms whose images lie 11.0 Å apart. There, at one mean-value k-point, away from Γ, VASP relaxed eleven defect structures with PBEsol, and then, with r²SCAN, the best at each charge that the defect held. A relaxation stops, often at its first step in the second functional, once it is predicted to gain under 4 meV more in the first or 8 meV in the second, and that gain is counted. One that runs out of steps may have up to 50 meV left. The size correction (after Kumagai and Oba) uses a static permittivity of 15 to 25 by axis. Of three sites it is on the one that is lowest at a charge of +1, by 1.62 and 1.82 eV in PBEsol. Its other charges were started only there, and on another site its levels may differ. Of the six sites that O has, only three were calculated.", "VASP then ran HSE06 on three of the defect's structures and on the perfect cell, with the atoms held. Those are the states that were stable in r²SCAN or might become so, and the hybrid hasn't tested any other charge. The valence-band top is the perfect cell's highest level, moved by r²SCAN's step from its k-point to the true top, and the gap of 3.7 eV is HSE06's by our DFT code. These values leave out spin–orbit coupling, which narrows the ground state's gap by 0.05 eV.", "A carrier is widely spread in the hybrid. In so small a cell its exchange with itself and the size correction then make its level too deep, so that isn't settled.", "As the Fermi level rises through the gap, the defect's charge goes from +1 to 0. (+1/0) isn't settled, and came out 3.60 eV above the valence-band top and 0.08 eV below the conduction-band bottom. No negative state was found to be stable in the gap (though the crossing (0/−1) lies only 0.03 eV inside the conduction band).", "Counting from the valence-band top, the study from r²SCAN's energies, in the same gap, has (+1/0) not settled.", "At a charge of +1, it has 2 Sb at 2.42 Å and 6 O at 2.77 to 2.88 Å, where O had 2 Sb at 1.97 Å and 5 O at 2.77 to 2.98 Å, and lies 0.4 Å off the site. At a charge of 0, with one unpaired electron, it has 2 Sb at 2.42 Å and 6 O at 2.77 to 2.89 Å, where O had 2 Sb at 1.97 Å and 5 O at 2.77 to 2.98 Å, and lies 0.4 Å off the site.", "At a charge of 0 a carrier has a wide orbital, which in so small a cell gains up to 0.10 eV too much by exchange with itself, so it may be bound that much less. At a charge of 0 the structure wasn't relaxed in the hybrid, and may spread the electron too far in so polar a crystal, so its level may be deeper.", "At a charge of −1 the extra electrons spread widely from each of the search's usual starting structures that settled in PBEsol, whose conduction band lies too low. So three distorted starting structures were relaxed again at a k-point where that band lies 0.18 eV higher. None gave a settled structure with those electrons localised in the gap. A DX centre isn't ruled out.", "The remaining notes are on the crystal's structure and ground state.", "Without spin–orbit coupling, a wide gap in r²SCAN of an oxide of Bi is typically within about 10% of the measured edge of absorption."], "on_the_method": {"known_error": "Twenty donors' levels were 0.13 eV from measured ones on average, but the eight deeper than 0.1 eV were 0.3 off and the worst 1.2."}}, "run_times": {"this_property": ["Our DFT code, HSE06 single point with band energies (26 atoms, 36 k-points, bands at 3 k-points): 3.5 min on 16 vCPUs (AMD EPYC).", "Our DFT code, r²SCAN single point with band energies (26 atoms, 72 k-points, bands at 4 k-points): 11 s on 16 vCPUs (AMD EPYC).", "Our DFT code, r²SCAN DFPT Γ-point phonons, permittivity and Born charges with their ground state (26 atoms, 48 k-points, further k-points of its own for the field's response): 89 s on 16 vCPUs (AMD EPYC).", "pydefect, finite-size charge corrections, 16 runs: 2 to 5 s each on 4 vCPUs, summing to 44 s.", "Its runs, timed or not, include those on the perfect crystal, and the semilocal search for the defect's structures."]}}